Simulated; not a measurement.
{"formula": "K3TlPu2S6", "space_group": "C2/m", "property": "band gap", "method": {"name": "HSE06, without phonons or spin–orbit coupling", "program": "dft", "known_error": "We have no test on such magnets, and in our tests on four magnetic dioxides of actinides HSE06 missed the measured gap by 0.3 eV on average."}, "notes": ["The least direct gap is taken within one spin.", "HSE06's band edges were sought on its k-mesh, at points where the ground state's bands lie at or near their edges, and where its own levels pointed to a narrower gap. So a place that symmetry doesn't fix is usually taken from those bands, and is only rough.", "Spin–orbit coupling, which is left out, splits a partly filled f shell, and may change this gap markedly.", "Coordinates of k are in the reciprocal axes of the conventional cell.", "The remaining notes are on the crystal's structure and ground state.", "A partly filled 5f shell has several states in r²SCAN, and a calculation can end in one that is up to 0.1 eV per atom above the lowest, with another gap and another ranking of the magnetic orders.", "r²SCAN puts the filled 5f levels of plutonium too high and the empty ones too low, so the real gap may be much wider than r²SCAN's.", "r²SCAN+rVV10 can choose the wrong magnetic order, or give one to a crystal that really has none."], "caution": "The crystal's structure or ground state is in some doubt; see the notes after the results.", "structure": {"cell": {"a": 7.243, "b": 12.593, "c": 7.558, "beta": 108.97}, "sites": [["K", "2a", 0, 0, 0], ["K", "4g", 0, 0.3493, 0], ["Tl", "2d", 0, 0.5, 0.5], ["Pu", "4h", 0, 0.1685, 0.5], ["S", "4i", 0.1943, 0, 0.7026], ["S", "8j", 0.2409, 0.1881, 0.2902]], "relaxed_in": "r²SCAN+rVV10", "starting_structure": "a calculated one from the Alexandria database"}, "values": {"band_gap_eV": 0.8, "gap_type": "indirect, but nearly direct", "valence_top_at": "near k = (0, 0.42, 0.5)", "conduction_bottom_at": "Γ", "least_direct_gap_eV": 0.82, "least_direct_gap_at": "zone-boundary point k = (0, 0, 0.5)", "band_gap_with_spin_orbit_eV": null}, "ground_state": {"method": "r²SCAN+rVV10", "program": "dft", "energy_above_hull_meV_per_atom": 14, "band_gap_eV": 0.27, "band_gap_with_spin_orbit_eV": 0.31, "magnetic_order": "ferromagnetic", "kind_of_order_is_decided_in_this_method": false}, "notes_on_the_results": {"notes": ["Both edges belong to the majority spin.", "HSE06 with spin–orbit coupling isn't set up here for magnets. The change that the coupling makes in r²SCAN+rVV10 would leave a gap of 0.85 eV, but what it does to this partly filled shell there needn't hold in HSE06.", "The remaining notes are on the crystal's structure and ground state.", "The ground state's moments on plutonium are the spins alone, without the orbital moments that spin–orbit coupling brings. The real moments on plutonium, and their order, may be quite different, or they may vanish.", "The magnetic order is undecided, since the lowest states are too close to rank with confidence."]}, "run_times": {"this_property": ["HSE06 single point with band energies, 3 runs (12 atoms, 3×3×3 k-mesh, spin-polarised): from 4.1 min to 11 min (both of those: bands at 7 k-points) on 16 vCPUs, summing to 21 min.", "PBEsol+U single point, 2 runs (12 atoms, 8 k-points, spin-polarised): 23 to 31 s each on 4 vCPUs (Intel Xeon).", "PBEsol+U search for the lowest filling of the orbitals (12 atoms, 8 k-points, spin-polarised, light settings): 25 s on 4 vCPUs (Intel Xeon).", "Together these used 5.8 vCPU-hours."]}}